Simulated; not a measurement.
{"material": "amorphous SiO₂/largely crystalline HfO₂ with an oxide layer of 50% In and 50% Li, at 3.6×10¹⁴ cations/cm²", "family": "thinner and thicker dipole layers between amorphous silica and largely crystalline hafnia", "design": {"dopant": "Li", "codopant": "In", "share": 50, "cations": 4}, "added_cations_1e14_per_cm2": {"In": 1.81, "Li": 1.81}, "method": "Learned potentials made this structure. NEP89 quenched the two films, and PET-MAD relaxed them, and then, with every mass set to 25 u, melted the middle of the stack at 5000 K, held it at 3200 K for 4.5 ps, cooled it to 1400 K in 9 ps and then to 100 K, and relaxed it. r²SCAN at 500 eV (PAW, Γ point, dipole correction) then relaxed it for up to 12 steps, towards 0.12 eV/Å. Atoms tagged 0 stayed where the potentials put them, and those tagged 2 moved as one body. The undoped stacks' and crystalline oxides' values were calculated beforehand in the DFT code, with the same PAW files. A threshold shift is the vacuum step of a blank, which is the same stack with a layer of HfO₂, less this stack's. The blank's layer has as many cations as this one. What HSE06 adds to the blank is taken from a blank with eight. No cell was tested for whether bonds still join the silica to the hafnia.", "check_against_measurements": "At this dose the method failed its check. With La, Al and Y, mean shifts from the blank were 0.165 V off, where predicting no shift gives 0.166, though the three came out in the measured order. From the stack with no layer, which wasn't the check's zero, they were 0.05 V off. The measured values were interpolated or scaled from other doses, and the other elements and quantities are unchecked at this one. No measured shift was compared for In. No measured shift was compared for Li.", "limits": "There is no silicon channel, gate metal or fixed charge, and the layer was put at the interface by hand. The potentials have no explicit long-range electrostatics. PET-MAD's energies favour large dipoles more than r²SCAN's do, so it probably exaggerates differences between layers. The slab's free faces can set its gap. The melt's height is fixed by an assumed volume for each oxide, which the added thickness mostly repeats.", "note": "This is one small glass. Its step scatters from glass to glass by 0.6 to 1.2 V, depending on the layer, so only the mean of many is a prediction. A state's shares are as the DFT code divides it among the atoms, and another division would give other shares.", "zero_of_the_shifts": "The blank only adds HfO₂ to HfO₂, which should shift nothing, yet its vacuum step lies 0.21 ± 0.05 V from that of the stack with no layer, for an unknown cause. So the zero of these shifts is unsure by about that much, and those from the blank were mostly more negative than the measured ones.", "threshold_shift_of_all_cells_V": {"mean": -0.477, "standard_error": 0.083, "cells": 128, "mean_from_the_stack_with_no_layer": -0.264}, "r2SCAN": {"vacuum_step_hafnia_less_silica_eV": 0.008, "slab_gap_eV": 2.646, "highest_filled_state_shares": {"O": 0.96, "Si": 0.0, "Hf": 0.04, "Li": 0.0, "In": 0.0}, "lowest_empty_state_shares": {"O": 0.49, "Si": 0.0, "Hf": 0.2, "Li": 0.0, "In": 0.31}, "threshold_shift_V": -0.995, "largest_force_left_eV_per_angstrom": 0.085, "dopants": {"In": {"effective_coordination_number": 4.19, "oxygen_bond_angstrom": 2.118, "share_of_its_oxygens_on_Si": 0.25, "share_of_its_oxygens_on_Hf": 0.75}, "Li": {"effective_coordination_number": 4.13, "oxygen_bond_angstrom": 1.993, "share_of_its_oxygens_on_Si": 0.78, "share_of_its_oxygens_on_Hf": 0.44}}, "Si_O_Si_bridges": 41, "oxygens_on_one_Si": 14, "O_O_bonds": 0}, "structure_from_the_learned_potentials": {"cell_angstrom": [10.5, 10.5, 27.0], "elements": "O O Si O O O O O O Si Si O Si Si Si O O O Si O O O Si O O O Si Si O O Si O O O Si O Si O O Si O O O O O Si O Si O Si Si O O Si Si Si O O O O O Si O O O O Si Si O O O O Hf Hf O Hf O O Hf O Hf O O Hf Hf O Hf O Hf O O O O O O Hf O O O O O Hf O Hf O O Hf Hf O O Hf O O O O O O O O O Hf O O O O Hf O O Hf Hf Hf O O Hf O Hf Hf O O O O O Hf O Li O O In O O In Li", "tags": "10000100011111010100010000011110100100011101110110011100100100010010101011121212111122212122221111112211112121212221212212112212111122222222112211111111", "positions_angstrom": [[5.088, 4.497, 10.022], [2.27, 1.735, 8.25], [4.449, 5.534, 6.053], [8.019, 7.15, 5.06], [8.524, 3.012, 6.285], [10.478, 4.884, 10.41], [5.318, 6.712, 5.312], [0.569, 9.319, 8.5], [6.514, 10.289, 7.55], [2.941, 0.769, 9.428], [2.319, 7.231, 11.847], [6.292, 8.6, 9.847], [3.34, 3.433, 13.552], [0.319, 0.826, 11.304], [6.81, 8.898, 8.368], [8.359, 2.423, 13.3], [5.598, 1.404, 5.687], [8.411, 8.976, 8.999], [6.651, 0.181, 5.952], [6.735, 7.722, 7.258], [9.37, 0.597, 7.704], [3.491, 3.452, 11.928], [8.494, 4.187, 7.397], [1.124, 5.967, 8.176], [9.398, 8.479, 6.751], [2.342, 7.92, 7.029], [1.857, 1.486, 6.662], [9.624, 3.53, 10.079], [4.357, 1.204, 10.182], [1.128, 7.379, 12.94], [7.425, 3.309, 12.296], [7.057, 4.287, 8.098], [3.441, 5.987, 11.851], [2.818, 5.676, 5.959], [5.484, 4.293, 8.442], [3.41, 7.269, 16.069], [4.62, 2.615, 6.185], [8.17, 0.663, 5.516], [8.886, 5.684, 6.981], [4.329, 9.07, 12.953], [3.391, 9.36, 14.25], [5.554, 8.041, 13.221], [1.88, 10.378, 6.431], [3.273, 8.539, 11.832], [10.356, 2.174, 10.533], [1.25, 5.605, 9.714], [4.791, 5.529, 7.648], [1.354, 4.017, 15.505], [4.798, 0.069, 12.426], [1.972, 9.331, 7.664], [1.638, 6.504, 6.709], [8.205, 3.584, 10.86], [9.783, 10.096, 11.031], [3.708, 4.683, 10.891], [9.27, 1.555, 6.381], [6.573, 7.714, 5.638], [1.551, 7.018, 10.432], [0.367, 1.914, 6.104], [4.869, 4.063, 5.453], [6.976, 0.35, 11.033], [4.868, 2.918, 7.787], [9.285, 6.987, 6.099], [3.149, 9.836, 8.656], [6.024, 2.471, 11.964], [9.59, 3.572, 8.425], [6.321, 9.27, 5.166], [5.564, 1.036, 11.346], [9.541, 9.507, 8.007], [1.876, 0.636, 10.686], [3.066, 2.214, 5.865], [2.516, 4.601, 9.81], [0.346, 6.641, 5.707], [3.647, 9.345, 16.217], [3.857, 3.584, 18.293], [8.5, 4.443, 16.932], [3.145, 0.852, 20.403], [3.041, 1.795, 18.397], [8.394, 9.943, 19.924], [5.116, 6.722, 17.156], [6.643, 7.538, 21.937], [7.978, 9.191, 11.075], [8.237, 7.712, 12.442], [2.455, 3.473, 16.647], [1.355, 1.586, 17.105], [10.144, 6.099, 20.414], [3.14, 4.725, 21.888], [8.398, 3.434, 21.51], [0.344, 2.722, 15.59], [4.896, 8.686, 21.508], [10.189, 6.983, 17.973], [1.396, 7.215, 20.122], [4.893, 1.97, 20.117], [4.895, 7.217, 20.119], [3.142, 9.976, 21.871], [4.612, 3.815, 14.46], [6.939, 10.188, 16.888], [3.122, 1.851, 13.839], [8.672, 6.693, 14.833], [1.943, 8.885, 17.454], [8.402, 8.786, 16.944], [10.143, 7.537, 21.937], [3.144, 6.098, 20.414], [2.85, 0.704, 16.157], [10.366, 9.324, 17.278], [0.788, 5.396, 16.032], [6.741, 1.052, 18.27], [6.644, 6.102, 20.411], [6.929, 6.588, 13.682], [10.148, 2.285, 21.93], [7.027, 4.79, 12.888], [8.394, 8.689, 21.509], [3.339, 5.736, 18.126], [8.399, 4.694, 19.931], [1.398, 1.969, 20.112], [1.39, 9.941, 19.924], [5.385, 3.242, 17.153], [6.647, 9.981, 21.88], [9.149, 9.791, 13.933], [4.9, 9.942, 19.925], [10.149, 4.727, 21.888], [9.513, 1.18, 14.43], [3.144, 2.282, 21.937], [5.349, 8.684, 17.241], [10.389, 0.702, 18.21], [4.89, 4.691, 19.931], [4.894, 3.434, 21.512], [6.783, 6.286, 18.209], [6.645, 4.728, 21.882], [1.648, 6.85, 17.076], [8.431, 6.373, 16.939], [9.973, 7.981, 13.923], [0.392, 8.03, 15.683], [8.393, 7.218, 20.12], [10.146, 0.85, 20.404], [6.644, 2.288, 21.933], [1.395, 8.685, 21.508], [6.644, 0.852, 20.405], [3.147, 7.535, 21.94], [10.144, 9.979, 21.879], [8.396, 1.969, 20.117], [5.386, 0.153, 15.708], [0.344, 0.198, 15.826], [1.397, 3.434, 21.51], [1.395, 4.69, 19.929], [3.028, 1.298, 12.084], [1.997, 4.234, 14.037], [6.3, 6.408, 15.627], [4.555, 2.003, 15.479], [8.074, 1.193, 15.996], [0.514, 1.041, 12.903], [7.558, 2.779, 17.439], [1.99, 0.423, 14.311]]}, "structure_after_r2SCAN": {"cell_angstrom": [10.5, 10.5, 27.0], "elements": "O O Si O O O O O O Si Si O Si Si Si O O O Si O O O Si O O O Si Si O O Si O O O Si O Si O O Si O O O O O Si O Si O Si Si O O Si Si Si O O O O O Si O O O O Si Si O O O O Hf Hf O Hf O O Hf O Hf O O Hf Hf O Hf O Hf O O O O O O Hf O O O O O Hf O Hf O O Hf Hf O O Hf O O O O O O O O O Hf O O O O Hf O O Hf Hf Hf O O Hf O Hf Hf O O O O O Hf O Li O O In O O In Li", "tags": "10000100011111010100010000011110100100011101110110011100100100010010101011121212111122212122221111112211112121212221212212112212111122222222112211111111", "positions_angstrom": [[5.123, 4.535, 10.013], [2.27, 1.735, 8.25], [4.449, 5.534, 6.053], [8.019, 7.15, 5.06], [8.524, 3.012, 6.285], [10.517, 4.905, 10.41], [5.318, 6.712, 5.312], [0.569, 9.319, 8.5], [6.514, 10.289, 7.55], [2.952, 0.775, 9.409], [2.37, 7.297, 11.791], [6.287, 8.625, 9.845], [3.257, 3.499, 13.444], [0.332, 0.847, 11.243], [6.81, 8.898, 8.368], [8.343, 2.503, 13.182], [5.598, 1.404, 5.687], [8.406, 8.974, 8.988], [6.651, 0.181, 5.952], [6.735, 7.722, 7.258], [9.37, 0.597, 7.704], [3.461, 3.468, 11.825], [8.494, 4.187, 7.397], [1.124, 5.967, 8.176], [9.398, 8.479, 6.751], [2.342, 7.92, 7.029], [1.857, 1.486, 6.662], [9.653, 3.563, 10.065], [4.369, 1.261, 10.094], [1.186, 7.486, 12.877], [7.411, 3.381, 12.192], [7.057, 4.287, 8.098], [3.468, 6.025, 11.816], [2.818, 5.676, 5.959], [5.484, 4.293, 8.442], [3.33, 7.386, 15.872], [4.62, 2.615, 6.185], [8.17, 0.663, 5.516], [8.886, 5.684, 6.981], [4.37, 9.172, 12.826], [3.398, 9.444, 14.094], [5.659, 8.22, 13.061], [1.88, 10.378, 6.431], [3.349, 8.582, 11.701], [10.394, 2.215, 10.502], [1.278, 5.634, 9.711], [4.791, 5.529, 7.648], [1.247, 4.13, 15.322], [4.8, 0.184, 12.33], [1.972, 9.331, 7.664], [1.638, 6.504, 6.709], [8.211, 3.64, 10.775], [9.802, 10.131, 10.917], [3.73, 4.726, 10.85], [9.27, 1.555, 6.381], [6.573, 7.714, 5.638], [1.582, 7.058, 10.393], [0.367, 1.914, 6.104], [4.869, 4.063, 5.453], [6.989, 0.436, 10.913], [4.868, 2.918, 7.787], [9.285, 6.987, 6.099], [3.149, 9.836, 8.656], [6.017, 2.554, 11.852], [9.59, 3.572, 8.425], [6.321, 9.27, 5.166], [5.584, 1.117, 11.243], [9.541, 9.507, 8.007], [1.9, 0.644, 10.666], [3.066, 2.214, 5.865], [2.561, 4.657, 9.751], [0.346, 6.641, 5.707], [3.588, 9.438, 16.068], [3.794, 3.742, 18.114], [8.441, 4.567, 16.734], [3.057, 1.063, 20.174], [2.979, 1.944, 18.174], [8.306, 10.155, 19.695], [5.044, 6.796, 16.92], [6.555, 7.75, 21.708], [7.979, 9.26, 11.067], [8.314, 7.68, 12.271], [2.353, 3.614, 16.468], [1.286, 1.72, 16.927], [10.056, 6.311, 20.185], [3.052, 4.936, 21.659], [8.31, 3.646, 21.282], [0.251, 2.827, 15.414], [4.808, 8.898, 21.279], [10.12, 7.073, 17.821], [1.308, 7.427, 19.893], [4.805, 2.181, 19.888], [4.807, 7.429, 19.89], [3.054, 10.187, 21.642], [4.525, 3.91, 14.335], [6.859, 10.276, 16.752], [3.046, 1.925, 13.75], [8.64, 6.794, 14.681], [1.87, 8.967, 17.291], [8.35, 8.892, 16.78], [10.055, 7.749, 21.708], [3.057, 6.31, 20.185], [2.766, 0.779, 16.006], [10.306, 9.448, 17.155], [0.692, 5.53, 15.812], [6.633, 1.207, 18.061], [6.556, 6.313, 20.182], [6.947, 6.662, 13.52], [10.06, 2.496, 21.702], [7.006, 4.855, 12.763], [8.307, 8.9, 21.28], [3.25, 5.872, 17.91], [8.312, 4.905, 19.702], [1.311, 2.18, 19.883], [1.302, 10.152, 19.695], [5.322, 3.426, 16.985], [6.559, 10.192, 21.651], [9.029, 9.848, 13.697], [4.812, 10.153, 19.696], [10.061, 4.939, 21.659], [9.444, 1.22, 14.301], [3.057, 2.493, 21.708], [5.299, 8.758, 17.042], [10.276, 0.878, 17.998], [4.802, 4.903, 19.703], [4.806, 3.646, 21.283], [6.705, 6.438, 17.996], [6.557, 4.939, 21.653], [1.58, 6.949, 16.896], [8.375, 6.5, 16.774], [9.955, 8.062, 13.768], [0.306, 8.161, 15.536], [8.305, 7.43, 19.891], [10.058, 1.061, 20.175], [6.556, 2.499, 21.704], [1.307, 8.896, 21.28], [6.556, 1.064, 20.176], [3.059, 7.747, 21.711], [10.056, 10.19, 21.65], [8.308, 2.18, 19.888], [5.325, 0.256, 15.559], [0.272, 0.283, 15.664], [1.309, 3.645, 21.281], [1.307, 4.901, 19.7], [3.075, 1.351, 12.022], [1.898, 4.307, 13.85], [6.244, 6.5, 15.412], [4.479, 2.1, 15.383], [7.995, 1.264, 15.818], [0.492, 1.052, 12.836], [7.52, 2.893, 17.233], [1.914, 0.479, 14.181]]}, "run_times": ["melt and quench of 2 cells with the learned potential PET-MAD, 64 runs (152 atoms): 3,425 to 6,943 s each on 4 vCPUs (AMD EPYC, Intel Xeon).", "r²SCAN relaxation, 128 runs (152 atoms): 103 to 882 s each on 16 vCPUs (AMD EPYC, Intel Xeon).", "HSE06 single point, 4 runs (152 atoms): 341 to 690 s each on 16 vCPUs (AMD EPYC, Intel Xeon)."]}